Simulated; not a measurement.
{"formula": "MgHgTe2", "space_group": "P3m1", "property": "spin–orbit splittings at the band edges", "method": {"name": "r²SCAN with spin–orbit coupling", "program": "dft", "known_error": "In our tests on 11 semiconductors with no atom heavier than tellurium, r²SCAN's split-off energies were typically 5% under the measured ones (in Carrier and Wei, arXiv:cond-mat/0403409), while its gaps are usually too narrow, and its spin splittings have had only one test against measurement (Sakano et al., arXiv:1205.3005)."}, "notes": ["The bands, and so the gap, were made self-consistent with spin–orbit coupling, with no atom moved.", "Coordinates of k are in the reciprocal axes of the conventional cell.", "The remaining notes are on the crystal's structure and ground state.", "Without spin–orbit coupling, a narrow gap in r²SCAN+rVV10 of a compound of Sb, Te, Hg or Tl can be too wide as well as too narrow.", "With spin–orbit coupling a gap in r²SCAN+rVV10 is usually too narrow, so it needn't be nearer the real one than the gap without."], "caution": "The crystal's structure or ground state is in some doubt; see the notes after the results.", "structure": {"cell": {"a": 4.399, "c": 7.335}, "sites": [["Mg", "1a", 0, 0, 0], ["Hg", "1b", "1/3", "2/3", 0.4663], ["Te", "1b", "1/3", "2/3", 0.8374], ["Te", "1c", "2/3", "1/3", 0.2739]], "relaxed_in": "r²SCAN+rVV10", "starting_structure": "a calculated one from the Alexandria database"}, "values": {"r²SCAN_gap_without_the_coupling_eV": 0.8, "r²SCAN_gap_with_the_coupling_eV": 0.53, "valence_top_at": "Γ", "conduction_bottom_at": "near k = (0.45, 0, 0.4)", "valence_spin_splitting_meV": 0, "valence_spin_splitting_coefficient_α_eV_Å": 0.07, "conduction_spin_splitting_meV": 47, "conduction_spin_splitting_coefficient_α_eV_Å": 0.43}, "ground_state": {"method": "r²SCAN+rVV10", "program": "dft", "energy_above_hull_meV_per_atom": 78, "magnetic_order": "none"}, "notes_on_the_results": {"notes": ["Without the coupling, the valence edge at Γ has three levels within 168 meV. With it, the second pair of levels there lies 148 meV lower than the first, and the third 794 meV lower. The closest fit to one threefold level has a split-off energy of 706 meV. That doesn't count as a value, since without the coupling another level lies 732 meV lower, and the coupling here may be strong enough to mingle the two.", "Without the coupling, the conduction edge isn't a threefold level that lies clear of the other bands, so it gets no split-off energy.", "Spins at the valence edge: the band's two branches lie within 1 meV of each other. Near Γ they part by 2αk, with a linear coefficient α of 0.07 eV Å along [0 0 1] and next to nothing across it. The two branches carry next to no spin.", "Spins at the conduction edge: the band's two branches lie 47 meV apart. The edge lies 0.124 Å⁻¹ from L, where time reversal makes them meet, and 39 meV lower than the band there. Near L they part by 2αk, with a linear coefficient α of 0.43 eV Å roughly along [2 1 0], 0.34 along [0 1 0], and next to nothing at right angles to both. The edge's offset is partly in a direction with less splitting, and parts the levels only as 0.069 Å⁻¹ would at the largest α. The spins turn the opposite way to k as k goes round the point, in Dresselhaus's pattern. Their component along any one axis makes up at most 62% of their squared length, with each direction of k weighted by its splitting squared. The points that are equivalent to it, or nearly, have other axes, and over them all the share is 44%. Rashba's pattern makes up 15% of the spins' squared length, with the same weights.", "The remaining notes are on the crystal's structure and ground state.", "Another structure of this formula, one from Alexandria in space group R3m, lies 67 meV per atom below the crystal."]}, "run_times": {"this_property": ["r²SCAN single point, 2 runs (4 atoms): 6 s (81 k-points) and 8 s (375 k-points) on 4 vCPUs.", "r²SCAN single point with band energies, 3 runs (4 atoms, 240 k-points): from 7 s (bands at 14 k-points) to 17 s (bands at 139 k-points) on 4 vCPUs, summing to 31 s.", "r²SCAN+SOC single point with band energies (4 atoms, 144 k-points, with a search for the band edges over many further k-points): 14 s on 16 vCPUs (AMD EPYC).", "Together these used 6.7 vCPU-minutes."]}}